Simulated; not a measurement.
{"formula": "Sn4AsSe7", "space_group": "Cm", "property": "orbital make-up of the electronic states", "method": {"name": "r²SCAN+rVV10, with Löwdin's projections of the states", "program": "our DFT code", "known_error": "In our tests on 61 crystals, our DFT code and VASP agreed within 0.05 eV on a centre and 1 point on a share nine times in ten, but another choice of orbitals often changes a share by 10 to 60% of itself, and typically moves a centre by 0.1 eV, or by 0.3 for an early metal's d and 0.7 for a metal's p."}, "notes": ["Our DFT code projects the states on free atoms' orbitals, made orthogonal by Löwdin's method, and our own script averages over energy, so counts and shares are approximate.", "A shell's centre is the mean energy of the middle 80% of its filled states, over all its element's atoms, and its marks are the means around their 10% and 90% points. Its count includes its share of the bonds, so a formally empty shell has one too.", "Energies are from the Fermi level, and states are counted down to −17 eV. A shell may have gaps between its marks, so its centre is a mean and needn't be a level. Weight in a distant band can pull a mark far out, and the centre too.", "Densities of states are of both spins, and are converged to about 5%, except beside narrow peaks and in dips. Those at the Fermi level are averaged over about 0.1 eV, so beside a steep edge they take in its tail.", "The rest of the states lies in shells that aren't named, such as most elements' outer s, or in no orbital, as between the atoms.", "These states are calculated without spin–orbit coupling, which would split Se 4p and Sn 5p."], "structure": {"cell": {"a": 13.016, "b": 3.99, "c": 12.461, "beta": 104.36}, "sites": [["Sn", "2a", 0, 0, 0], ["Sn", "2a", 0.1032, 0, 0.4467], ["Sn", "2a", 0.3442, 0, 0.2023], ["Sn", "2a", 0.6662, 0, 0.827], ["As", "2a", 0.846, 0, 0.5632], ["Se", "2a", 0.0123, 0, 0.7909], ["Se", "2a", 0.2574, 0, 0.6443], ["Se", "2a", 0.3504, 0, 0.9737], ["Se", "2a", 0.4747, 0, 0.4902], ["Se", "2a", 0.6496, 0, 0.0472], ["Se", "2a", 0.726, 0, 0.3792], ["Se", "2a", 0.9966, 0, 0.2193]], "relaxed_in": "r²SCAN+rVV10", "starting_structure": "a calculated one from the Alexandria database"}, "values": {"filled_shells": {"Sn 5s": {"electrons_per_atom": 1.6, "centre_eV": -6.62, "lower_mark_eV": -10.9, "upper_mark_eV": -1.3}, "Sn 5p": {"electrons_per_atom": 1.9, "centre_eV": null, "lower_mark_eV": null, "upper_mark_eV": -1.8}, "As 4s": {"electrons_per_atom": 1.9, "centre_eV": -10.8, "lower_mark_eV": -15.1, "upper_mark_eV": -2.9}, "As 4p": {"electrons_per_atom": 2.8, "centre_eV": null, "lower_mark_eV": null, "upper_mark_eV": -1.9}, "Se 4p": {"electrons_per_atom": 4.4, "centre_eV": -3.16, "lower_mark_eV": -6.5, "upper_mark_eV": -1.3}}, "states_at_the_fermi_level_per_eV_per_atom": 0.33, "mean_states_per_eV_per_atom_in_ranges_from_the_fermi_level": {"−1.5 to 0 eV": 0.31, "−0.3 to 0 eV": 0.25, "0 to 0.3 eV": 0.29, "0 to 1.5 eV": 0.22}, "shares_at_the_fermi_level_percent": {"Se 4p": 57, "Sn 5s": 24, "Sn 5p": 6, "As 4p": 6, "As 4s": 2, "the rest": 5}, "states_at_the_fermi_level_per_eV_per_atom_of_its_element": {"Sn 5s": 0.24, "Sn 5p": 0.056, "As 4s": 0.085, "As 4p": 0.22, "Se 4p": 0.33}}, "ground_state": {"method": "r²SCAN+rVV10", "program": "our DFT code", "energy_above_hull_meV_per_atom": 62, "magnetic_order": "none"}, "notes_on_the_results": {"notes": ["Part of Sn 5p lies far down, among the s bands, which pull its lower mark down to −13.7 eV, and can pull its centre too, which comes out at −5.02 eV, so neither is given as a value.", "Part of As 4p lies far down, among the s bands, which pull its lower mark down to −11.1 eV, and can pull its centre too, which comes out at −4.71 eV, so neither is given as a value.", "Within 1.5 eV of the Fermi level the density of states, per eV and atom and averaged over about 0.1 eV, is highest (0.70) at the lower end of that range. Within 1.5 eV of the Fermi level it is lowest (0.034) at −0.45 eV."]}, "run_times": {"this_property": ["Our DFT code, r²SCAN+rVV10 single point with density of states (12 atoms, 243 k-points, 1,734-point k-mesh for the density of states): 3.0 min on 16 vCPUs (AMD EPYC)."]}}